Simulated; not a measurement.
{"formula": "La2CoCuC", "space_group": "P4/mmm", "property": "Bader charges", "method": {"name": "r²SCAN, with Bader's analysis of the density", "program": "our DFT code", "known_error": "In our tests on over 100 crystals, our DFT code's and VASP's mean charges of an element differed by 0.01 e in the median, and by about 0.3 e at most, in perchlorates, where our DFT code's match a calculation with all the electrons."}, "notes": ["A Bader charge is not an oxidation state: in a salt it's usually smaller, and in an alloy it also counts how the atoms share the space.", "Our own script averages the atoms' charges, and gives any maximum of the density on a bond between two like atoms of a non-metal or metalloid to those atoms.", "Electrons between the atoms, as in an electride, count as an atom's unless the density has a maximum there.", "The remaining notes are on the crystal's structure and ground state.", "r²SCAN puts the magnetic metals Cr, Fe and Co too low in energy beside many of their compounds, so one that has been made can seem unstable, most of all where that element is among its competing phases.", "r²SCAN can give a metal moments that are too large, or that the real one lacks, and can choose the wrong order."], "structure": {"cell": {"a": 5.324, "c": 3.617}, "sites": [["La", "2e", 0, 0.5, 0.5], ["Co", "1a", 0, 0, 0], ["Cu", "1c", 0.5, 0.5, 0], ["C", "1b", 0, 0, 0.5]], "relaxed_in": "r²SCAN", "starting_structure": "a calculated one from the Alexandria database"}, "values": {"mean_charges_e": {"La": 1.42, "Co": -0.24, "Cu": -1.08, "C": -1.53}, "mean_basin_volumes_Å3": {"La": 22.8, "Co": 18.0, "Cu": 25.5, "C": 13.3}}, "ground_state": {"method": "r²SCAN", "program": "our DFT code", "energy_above_hull_meV_per_atom": 30, "magnetic_order": "antiferromagnetic"}, "run_times": {"this_property": ["Our DFT code, r²SCAN single point with Bader charges (10 atoms, 490 k-points, spin-polarised): 27 s on 16 vCPUs (AMD EPYC)."]}}